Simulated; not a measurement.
{"formula": "CsScP2Se3S4", "space_group": "C2", "property": "effective masses", "method": {"name": "r²SCAN+rVV10 without spin–orbit coupling or phonons, as the bare bands' conductivity masses, averaged over each edge's carriers at 300 K", "program": "The DFT code and BoltzTraP2 26.3.1", "known_error": "In our tests against HSE06 with spin–orbit coupling, r²SCAN's mean masses were 8% off for the electrons of 12 semiconductors and 13% off for the holes of nine, which were mostly too light."}, "notes": ["A carrier's mass is the harmonic mean over directions.", "The distance to the next band is the least at one k-point, among the states within 0.1 eV of the edge.", "The remaining notes are on the crystal's structure and ground state.", "The gap in r²SCAN+rVV10 is typically 20 to 30% too narrow, by our tests."], "values": {"electron_mass_mₑ": 0.69, "electron_masses_by_direction_mₑ": {"at 2° from the normal to the bc plane": 0.43, "along b": 0.56, "at 2° from c": 4.5}, "electron_density_of_states_mass_mₑ": 0.97, "effective_density_of_conduction_states_at_300_K_per_cm3": 2.4e+19, "conduction_bottom_at": "Γ", "distance_to_the_next_conduction_band_eV": 0.42, "hole_mass_mₑ": 2.8, "hole_masses_by_direction_mₑ": {"at 21° from [10−1]": 1.8, "at 5° from [101]": 3.8, "along b": 3.9}, "hole_density_of_states_mass_mₑ": 3.2, "effective_density_of_valence_states_at_300_K_per_cm3": 1.4e+20, "valence_top_at": "Γ", "distance_to_the_next_valence_band_eV": 0.06}, "structure": {"cell": {"a": 8.936, "b": 10.033, "c": 6.78, "beta": 96.24}, "sites": [["Cs", "2a", 0, 0, 0], ["Sc", "2b", 0, 0.6297, 0.5], ["P", "4c", 0.1977, 0.2693, 0.5907], ["Se", "2b", 0, 0.1268, 0.5], ["Se", "4c", 0.1196, 0.4377, 0.7532], ["S", "4c", 0.1686, 0.6538, 0.2172], ["S", "4c", 0.1953, 0.803, 0.6517]], "relaxed_in": "r²SCAN+rVV10", "starting_structure": "a calculated one from the Open Quantum Materials Database"}, "ground_state": {"method": "r²SCAN+rVV10", "program": "dft", "energy_above_hull_meV_per_atom": 2, "magnetic_order": "none"}, "run_times": {"this_property": ["r²SCAN+rVV10 single point with band energies, 6 runs (11 atoms, 36 k-points): from 11 s (bands at 52 k-points) to 38 s (bands at 256 k-points) on 16 vCPUs (Intel Xeon), summing to 2.5 min.", "BoltzTraP2, band interpolation and Boltzmann transport (11 atoms, 5 bands, 674 irreducible k-points): 28 s on 4 vCPUs (Intel Xeon).", "Together these used 42 vCPU-minutes."]}}